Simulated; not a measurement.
{"formula": "SrLaPt2P2", "space_group": "P6_3/mmc", "property": "electric field gradients and quadrupole couplings", "method": {"name": "r²SCAN", "program": "dft", "known_error": "In our tests on 74 crystals, 83 quadrupole couplings of various elements lay typically 10% from the measured ones, and within 25% four times in five, though small ones can be far off."}, "notes": ["The gradients are for atoms at rest. Vzz is the tensor's principal value of largest size. A coupling is the size of eQVzz/h, for the isotope's tabulated quadrupole moment Q (Stone, IAEA, INDC(NDS)-0833, 2021).", "Spin–orbit coupling is left out, which can move the gradients at and beside Pt. In our tests it moved some heavy elements' by next to nothing, and Bi's in Bi₂Se₃ by over half."], "caution": "Some of these results are doubtful; see the notes after them.", "structure": {"cell": {"a": 4.172, "c": 17.205}, "sites": [["Sr", "2b", 0, 0, 0.25], ["La", "2a", 0, 0, 0], ["Pt", "4f", "1/3", "2/3", 0.1224], ["P", "4f", "1/3", "2/3", 0.6192]], "relaxed_in": "r²SCAN", "starting_structure": "a calculated one, made by putting other elements into a structure from the Materials Project or the Crystallography Open Database and relaxing it with the learned potential PET-OMat"}, "values": {"sites": {"Sr": {"Vzz_1e21_V_per_m2": -3.89, "asymmetry": 0.0, "isotope": "87Sr", "quadrupole_coupling_size_MHz": 28.7, "highest_NQR_line_MHz": 4.78}, "La": {"Vzz_1e21_V_per_m2": -3.16, "asymmetry": 0.0, "Vzz_axis": "along c", "isotope": "139La", "quadrupole_coupling_size_MHz": 15.7, "highest_NQR_line_MHz": 3.37}, "Pt": {"Vzz_1e21_V_per_m2": null}, "P": {"Vzz_1e21_V_per_m2": -5.21, "asymmetry": 0.0}}}, "ground_state": {"method": "r²SCAN", "program": "dft", "energy_above_hull_meV_per_atom": 0, "magnetic_order": "none"}, "notes_on_the_results": {"notes": ["In 10²¹ V/m², Vzz comes out as +38.3 (asymmetry 0.00) at Pt. That isn't given as a value, since it's what is left of large parts that cancel, on which our codes have disagreed.", "At Sr and P, a coarser mesh of k-points may change the gradient by up to a quarter, or by 0.04 × 10²¹ V/m² where it is small."]}, "run_times": {"this_property": ["r²SCAN single point with electric field gradients (12 atoms, 900 k-points): 9 s on 16 vCPUs (AMD EPYC).", "r²SCAN single point with electric field gradients (12 atoms, 432 k-points): 17 s on 4 vCPUs (AMD EPYC).", "Together these used 3.5 vCPU-minutes."]}}